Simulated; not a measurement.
{"formula": "La3CmO7", "space_group": "Cmcm", "property": "magnetic ground state among collinear orders", "method": {"name": "r²SCAN", "program": "dft", "known_error": "On compounds of Ce, Yb and the actinides in our tests, it told rightly whether a magnet has a net moment or is an antiferromagnet in 29 of 41, and gave moments to 30 of 43 that have no magnetic order."}, "notes": ["The moments are spins alone, and a site's is that within a sphere whose radius is about 0.4 of its atom's shortest bond.", "A label such as O4 counts that element's sites, in the structure's order.", "The values with spin–orbit coupling rest on a further run, with no atom moved and the spins started along c. All the others leave it out.", "Nearly all the compounds of Cm from which the hull is built are copies of like elements' compounds, so a missing competing phase is likelier than usual.", "A partly filled 5f shell has several states in r²SCAN, and a calculation can end in one that is up to 0.1 eV per atom above the lowest, with another gap and another ranking of the magnetic orders.", "The moments on curium are the spins alone, without the orbital moment, which opposes the spin and is usually as large or larger. The real moments on curium, and their order, may be quite different, or they may vanish.", "r²SCAN puts the filled 5f levels of curium too high and the empty ones too low, so the real gap may be much wider than r²SCAN's, as it was by 1.5 to 2 eV in our tests of three dioxides."], "caution": "Some of these results are doubtful; see the notes after them.", "values": {"magnetic_order": "ferromagnetic", "kind_of_order_is_decided_in_this_method": false, "net_moment_μB_per_formula_unit": 5.0, "magnetisation_T": 0.33, "site_moments_μB": {"Cm": 5.05, "O4": -0.15}, "with_spin_orbit": {"sizes_of_spin_moments_μB": {"Cm": 4.77, "O": {"from": 0.0, "to": 0.13}}, "net_spin_moment_μB_per_formula_unit": 4.82}, "without_it_on_the_same_k_points": {"sizes_of_spin_moments_μB": {"Cm": 5.05, "O": {"from": 0.0, "to": 0.15}}, "net_spin_moment_μB_per_formula_unit": 5.0}, "list_of_orders": [{"order": "parallel spins", "energy_meV_per_magnetic_atom": 0}, {"order": "spins opposed in half of the Cm–Cm pairs at 4.04 Å and none at 6.84 Å", "energy_meV_per_magnetic_atom": 0.7}, {"order": "spins opposed in all of the Cm–Cm pairs at 4.04 Å and none at 6.84 Å", "energy_meV_per_magnetic_atom": 0.8}, {"order": "spins opposed in none of the Cm–Cm pairs at 4.04 Å and half at 6.84 Å", "energy_meV_per_magnetic_atom": 2.4}]}, "structure": {"cell": {"a": 7.821, "b": 11.23, "c": 8.085}, "sites": [["La", "4a", 0, 0, 0], ["La", "8g", 0.2329, 0.2661, 0.25], ["Cm", "4b", 0, 0.5, 0], ["O", "4c", 0, 0.1331, 0.25], ["O", "4c", 0, 0.413, 0.25], ["O", "4c", 0, 0.8715, 0.25], ["O", "16h", 0.2027, 0.3779, 0.5276]], "relaxed_in": "r²SCAN", "starting_structure": "a guess, made by putting other elements into another crystal's structure, with its cell estimated from like compounds, by learned potentials and a fit to DFT's volumes"}, "ground_state": {"method": "r²SCAN", "program": "dft", "energy_above_hull_meV_per_atom": 1}, "notes_on_the_results": {"notes": ["By their coarse meshes of k-points, the list's energies can be several meV off.", "The magnetic order is undecided, since the lowest states are too close to rank with confidence. One of them has opposed spins and no net moment, and the values are for another.", "This is the lowest state found from ten collinear starts. The list's distances and energies, per Cm, are from rougher runs with fewer k-points, on the structure relaxed from parallel spins. With the two compared states relaxed and with the full k-points, the best other state (spins opposed in all of the pairs at 4.04 Å and none at 6.84 Å) lies 0.5 meV per Cm higher. The gap depends on the order: in r²SCAN and on the same k-points, another state, with opposed spins and no net moment, has a gap that is 0.57 eV wider. The list leaves out further states, from +2.6 up."]}}